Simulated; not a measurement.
{"formula": "AgHg2BS4", "space_group": "Pmn2_1", "property": "Bader charges", "method": {"name": "r²SCAN, with Bader's analysis of the density", "program": "our DFT code", "known_error": "In our tests on over 100 crystals, our DFT code's and VASP's mean charges of an element differed by 0.01 e in the median, and by about 0.3 e at most, in perchlorates, where our DFT code's match a calculation with all the electrons."}, "notes": ["Sites are numbered by element in the order of the structure's list, and are given only where an element's atoms differ by 0.05 e or more.", "A Bader charge is not an oxidation state: in a salt it's usually smaller, and in an alloy it also counts how the atoms share the space.", "Our own script averages the atoms' charges, and gives any maximum of the density on a bond between two like atoms of a non-metal or metalloid to those atoms.", "The values leave out spin–orbit coupling.", "The remaining notes are on the crystal's structure and ground state.", "r²SCAN puts Cu's and Ag's filled d levels too high, so such a compound's gap is typically 0.6 to 1.1 eV too narrow, and can close."], "structure": {"cell": {"a": 7.796, "b": 6.621, "c": 6.456}, "sites": [["Ag", "2a", 0, 0.148, 0], ["Hg", "4b", 0.2432, 0.2992, 0.4694], ["B", "2a", 0, 0.8108, 0.4944], ["S", "2a", 0, 0.0816, 0.6084], ["S", "2a", 0, 0.8099, 0.1947], ["S", "4b", 0.2088, 0.6784, 0.5848]], "relaxed_in": "r²SCAN", "starting_structure": "a calculated one from the Alexandria database"}, "values": {"mean_charges_e": {"Ag": 0.44, "Hg": 0.6, "B": 1.63, "S": -0.82}, "charges_of_unlike_sites_e": {"S1": -0.79, "S2": -0.85, "S3": -0.81}, "mean_basin_volumes_Å3": {"Ag": 21.5, "Hg": 23.7, "B": 3.8, "S": 23.5}}, "ground_state": {"method": "r²SCAN", "program": "our DFT code", "energy_above_hull_meV_per_atom": 29, "magnetic_order": "none"}, "run_times": {"this_property": ["Our DFT code, r²SCAN single point with Bader charges (16 atoms, 120 k-points): 46 s on 4 vCPUs (AMD EPYC)."]}}